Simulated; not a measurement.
{"formula": "Y4Zr2In3N3", "space_group": "C2/c", "property": "relaxed structure and formation energy", "method": {"name": "r²SCAN", "program": "dft", "known_error": "On compounds other than oxides and halides in our tests, it missed measured formation enthalpies by 0.06 eV per atom and volumes by 1.6% on average. Its competing phases and elements may have used any of our builds. Put on one zero, their energies agreed within 0.13 meV per atom in nine of ten, but about one magnetic run in fifty ended in another state."}, "notes": ["A learned potential took the relaxation's first steps, and DFT finished it. No distortion of lower symmetry was looked for, except any that an order of spins or orbitals brings, so the crystal may be unstable against one.", "The hull is built from a list of measured and predicted phases of these elements, in the same method. Most of those were relaxed by a learned potential and then loosely by DFT, which in a few left the potential's cell as it was.", "In our tests the cohesive energies of 22 transition metals missed by 0.4 eV per atom on average, and a compound carries its elements' errors in proportion.", "The states at the Fermi level are averaged over about 0.1 eV.", "A label such as Y1 counts that element's sites, in the structure's order.", "Our list of phases has no other structure of this formula, so none was compared."], "structure": {"cell": {"a": 10.391, "b": 6.003, "c": 15.641, "beta": 102.92}, "sites": [["Y", "8f", 0.113, 0.0787, 0.0882], ["Y", "8f", 0.2181, 0.0862, 0.4118], ["Zr", "8f", 0.0602, 0.4145, 0.9247], ["In", "4e", 0, 0.8785, 0.25], ["In", "8f", 0.1477, 0.4353, 0.2488], ["N", "4c", 0.25, 0.25, 0], ["N", "8f", 0.0794, 0.2615, 0.5]], "relaxed_in": "r²SCAN", "before_relaxation": {"source": "a calculated one from the Open Quantum Materials Database", "space_group": "C2/c", "cell": {"a": 10.388, "b": 6.007, "c": 15.694, "beta": 102.91}, "sites": [["Y", "8f", 0.1131, 0.079, 0.0883], ["Y", "8f", 0.218, 0.0861, 0.4117], ["Zr", "8f", 0.06, 0.4145, 0.9245], ["In", "4e", 0, 0.8813, 0.25], ["In", "8f", 0.1489, 0.4344, 0.2488], ["N", "4c", 0.25, 0.25, 0], ["N", "8f", 0.0798, 0.2603, 0.5]]}}, "values": {"formation_energy_eV_per_atom": -1.22, "energy_above_hull_meV_per_atom": 77, "cohesive_energy_eV_per_atom": 5.34, "band_gap_eV": 0.0, "states_at_fermi_level_per_eV_per_atom": 0.45, "unenhanced_sommerfeld_coefficient_mJ_per_K2_per_mol_of_atoms": 1.05, "density_g_per_cm3": 6.46, "volume_Å3_per_atom": 19.81, "magnetic_order": "none", "dimensions_of_bonding": 3, "is_polar": false, "nearest_neighbours_Å": {"Zr–N": 2.26, "Y–N": 2.42, "In–In": 3.07}, "neighbours": {"Y1 and Y2": "3 N at 2.42 to 2.45 Å, 4 Zr at 3.21 to 3.52 Å, 3 In at 3.24 to 3.26 Å and 5 Y at 3.33 to 3.52 Å", "Zr": "3 N (2 at 2.26 and 1 at 2.28 Å), 1 Zr at 3.08 Å, 3 In (1 at 3.19, 1 at 3.20 and 1 at 3.21 Å) and 8 Y at 3.21 to 3.52 Å", "In1 and In2": "6 In (2 at 3.07 to 3.08 and 4 at 3.67 to 3.68 Å), 2 Zr at 3.19 to 3.21 Å and 4 Y at 3.24 to 3.26 Å", "N1": "2 Zr at 2.28 Å and 4 Y (2 at 2.42 and 2 at 2.43 Å) [NZr₂Y₄ octahedron, angles 86 to 94°]", "N2": "2 Zr at 2.26 Å and 4 Y (2 at 2.42, 1 at 2.44 and 1 at 2.45 Å) [NZr₂Y₄ octahedron, angles 86 to 97°]"}, "lowest_mixture_of_other_formulas": [{"formula": "Y3InN", "space_group": "Pm-3m", "share_of_atoms": 0.357, "formation_energy_eV_per_atom": -1.178, "structure_is_by_analogy": true}, {"formula": "ZrN", "space_group": "P6_3/mmc", "share_of_atoms": 0.309, "formation_energy_eV_per_atom": -1.953, "structure_is_from": "our own calculations"}, {"formula": "Y3In5", "space_group": "Pnma", "share_of_atoms": 0.286, "formation_energy_eV_per_atom": -0.621, "structure_is_from": "the Materials Project"}, {"formula": "YZrN2", "space_group": "R-3m", "share_of_atoms": 0.048, "formation_energy_eV_per_atom": -1.974, "structure_is_from": "Alexandria"}], "energy_above_that_mixture_meV_per_atom": 77}, "notes_on_the_results": {"notes": ["Through its 3 N, each Y shares edges with 2 Y and 1 Zr, and corners with 5 Y (Y–N–Y 90 to 180°) and 4 Zr. Through its 3 N, Zr shares edges with 2 Y and 1 Zr, and corners with 8 Y and 1 Zr (Zr–N–Zr 180°). That count leaves out In.", "The formation energy is relative to hcp Y (ferromagnetic in r²SCAN, unlike the real metal; the moments lower that metal by about 40 meV per Y atom), ω-Zr (lower in r²SCAN than its usual form), tetragonal In and N₂ molecules.", "The ZrN in the mixture lies 16 meV per atom below a measured form, which is in space group Fm-3m (COD 1538058).", "No lower state came from starting with parallel spins."]}, "run_times": {"relaxation_and_ground_state": ["The learned potential PET-MAD, first guess at the structure, which DFT may not use (24 atoms): 11 s on 4 vCPUs (Intel Xeon).", "r²SCAN single point, 5 runs (24 atoms): from 9 s (24 k-points, spin-polarised) to 22 s (72 k-points, spin-polarised, light settings) on 16 vCPUs, summing to 72 s.", "r²SCAN relaxation, 2 runs (24 atoms): 11 s (72 k-points, 5 steps) and 29 s (200 k-points, 4 steps) on 16 vCPUs.", "r²SCAN single point with band energies (24 atoms, 98 k-points, bands at 164 k-points): 21 s on 16 vCPUs (AMD EPYC).", "Together these used 36 vCPU-minutes."]}}